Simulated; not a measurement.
{"formula": "Cs2AgF4", "space_group": "Cmce", "property": "relaxed structure and ground state", "method": {"name": "rev-vdW-DF2", "program": "VASP 6.6.1", "in_general": "The crystal is relaxed with density functional theory in VASP, a plane-wave PAW code, using rev-vdW-DF2, a nonlocal van der Waals functional, with spin. DFT starts from a learned potential's guess (PET-MAD or PET-OMat) where that lies near the starting structure, and from the starting structure too where the guess goes far. A few collinear magnetic orders are tried wherever a moment survives, and the relaxation keeps the starting symmetry unless such an order lowers it. All this is at 0 K, for perfectly ordered crystals, without zero-point energy, spin–orbit coupling or a Hubbard U. VASP gives the energies, forces and stresses, and our own optimiser moves the atoms and the cell, with the stress corrected for the finite cutoff.", "caveats": ["An early structure has it in I4/mmm. This is the accepted orthorhombic one, with long and short Ag–F bonds in each layer."]}, "structure": {"cell": {"a": 14.395, "b": 6.416, "c": 6.415}, "sites": [["Cs", "8d", 0.3563, 0, 0], ["Ag", "4a", 0, 0, 0], ["F", "8d", 0.151, 0, 0], ["F", "8f", 0, 0.2345, 0.2346]], "relaxed_in": "rev-vdW-DF2", "starting_structure": "a calculated one from the Materials Project", "before_relaxation": {"space_group": "Cmce", "cell": {"a": 14.291, "b": 6.435, "c": 6.434}, "sites": [["Cs", "8d", 0.3566, 0, 0], ["Ag", "4a", 0, 0, 0], ["F", "8d", 0.1494, 0, 0], ["F", "8f", 0, 0.2325, 0.2307]]}}, "values": {"volume_Å3_per_atom": 21.16, "density_g_per_cm3": 5.04, "formation_energy_eV_per_atom": -2.213, "band_gap_eV": 0.38, "least_direct_gap_eV": 0.41, "magnetic_order": "antiferromagnetic", "net_spin_moment_μB_per_formula_unit": 0.0, "largest_atomic_spin_moment_μB": 0.43}, "notes_on_the_results": {"notes": ["Relaxed Cs₂AgF₄: space group Cmce, 14 atoms in the primitive cell, 21.16 Å³ per atom, 5.04 g/cm³", "Neighbours: Cs has 9 F (1 at 2.96, 4 at 3.07 and 4 at 3.21 Å). Ag has 6 F (2 at 2.13, 2 at 2.17 and 2 at 2.41 Å) [AgF₆ octahedron, uneven bonds]. F1 has 1 Ag at 2.17 Å and 5 Cs (1 at 2.96 and 4 at 3.21 Å). F2 has 2 Ag at 2.13 and 2.41 Å (180° apart) and 4 Cs at 3.07 Å. The shortest Cs–Ag distance is 3.82 Å.", "DFT ends in this structure both from the starting structure and from a learned potential's guess.", "Formation energy: −2.213 eV per atom, from bcc Cs (space group Im-3m), fcc Ag (space group Fm-3m) and F₂ molecules.", "Magnetism: antiferromagnetic, with no net moment. Spins are opposed in half of the Ag–Ag pairs at 4.54 Å and in half at 6.42 Å. The pairs that F bridges at over 140° are Ag–F–Ag at 4.54 Å (180°), half opposed. The moments within atomic spheres, whose radii are about 0.4 of each atom's shortest bond and so grow with it, are Ag ±0.43, F1 ±0.10, F2 ±0.10 μB.", "This is the lowest state found from nine collinear starts. On the structure relaxed from parallel spins, rougher runs with fewer k-points give the states these energies in meV per Ag, by the share of Ag–Ag pairs that are opposed: this order (half at 4.56 Å, half at 6.45 Å and all at 7.86 Å), −9.1; half at 4.56 Å, half at 6.45 Å and none at 7.86 Å, −4.7; half at 4.56 Å, half at 6.45 Å and half at 7.86 Å, −4.6; none at 4.56 Å, none at 6.45 Å and all at 7.86 Å, −3.5; parallel, 0; all at 4.56 Å, none at 6.45 Å and all at 7.86 Å, +20. With each relaxed and with the full k-points, this state lies 5.5 meV per Ag below parallel spins. The list leaves out further states, from +9.3 up.", "Band gap (rev-vdW-DF2): 0.38 eV, indirect. The least direct gap is 0.41 eV. That is in the zone of the magnetic cell, which is twice as large as the crystal's primitive cell and folds its bands."]}, "run_times": {"this_calculation": ["VASP, rev-vdW-DF2 single point, 11 runs (14 atoms): from 49 s (36 k-points, light settings) to 6.8 min (192 k-points, spin-polarised) on 16 vCPUs, summing to 27 min.", "VASP, rev-vdW-DF2 single point, 10 runs (28 atoms, spin-polarised): from 2.6 min (24 k-points, light settings) to 11 min (48 k-points) on 32 vCPUs, summing to 58 min.", "The learned potential PET-OMat, finite-difference Hessian to precondition DFT's relaxation, 4 runs: from 10 s (14 atoms) to 18 s (28 atoms) on 4 vCPUs (AMD EPYC), summing to 49 s.", "VASP, rev-vdW-DF2 relaxation, 2 runs (14 atoms, spin-polarised): 4.0 min (16 k-points, 3 steps) and 12 min (72 k-points, 6 steps) on 16 vCPUs.", "VASP, rev-vdW-DF2 relaxation, 2 runs (28 atoms, spin-polarised, 3 steps): 16 min (48 k-points) and 22 min (45 k-points) on 32 vCPUs (AMD EPYC).", "VASP, rev-vdW-DF2 single point with band energies (28 atoms, 48 k-points, bands at 106 k-points, spin-polarised): 30 min on 32 vCPUs (AMD EPYC).", "Together these used 79 vCPU-hours."]}}